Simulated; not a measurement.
{"formula": "MgInSn2", "space_group": "Cmcm", "property": "relaxed structure and formation energy", "method": {"name": "r²SCAN", "program": "dft", "known_error": "On alloys and other crystals with few anions or none in our tests, it missed measured formation enthalpies by 0.05 eV per atom and volumes by 1.5% on average. Its competing phases and elements may have used any of our builds. Put on one zero, their energies agreed within 0.13 meV per atom in nine of ten, but about one magnetic run in fifty ended in another state."}, "notes": ["The values with spin–orbit coupling rest on a further run, with no atom moved. All the others leave it out.", "The hull is built from a list of measured and predicted phases of these elements, in the same method. Most of those were relaxed by a learned potential and then loosely by DFT, which in a few left the potential's cell as it was.", "The states at the Fermi level are averaged over about 0.1 eV.", "The formation energy is relative to hcp Mg, tetragonal In and grey Sn.", "r²SCAN puts grey tin, the reference for Sn, about 0.1 eV per atom too far below white tin, the metal (against the real difference in Mehl et al., arXiv:2010.07168). So a metal's formation energy can be about 0.1 eV too high for each Sn atom, as our fit to measured intermetallics also finds, with a wide scatter. That changes its energy above the hull only where elemental Sn is a competing phase."], "caution": "Some of these results are doubtful; see the notes after them.", "values": {"formation_energy_eV_per_atom": 0.043, "energy_above_hull_meV_per_atom": 140, "cohesive_energy_eV_per_atom": 2.61, "band_gap_eV": 0.0, "states_at_fermi_level_per_eV_per_atom": 0.42, "unenhanced_sommerfeld_coefficient_mJ_per_K2_per_mol_of_atoms": 1.0, "density_g_per_cm3": 5.88, "volume_Å3_per_atom": 26.58, "magnetic_order": "none", "formation_energy_with_spin_orbit_eV_per_atom": 0.043, "band_gap_with_spin_orbit_eV": 0.0, "states_at_fermi_level_with_spin_orbit_per_eV_per_atom": 0.42, "dimensions_of_bonding": 3, "is_polar": false, "nearest_neighbours_Å": {"Mg–In": 3.02, "Mg–Sn": 3.05}, "neighbours": {"Mg": "3 In (1 at 3.02 and 2 at 3.30 Å) and 6 Sn at 3.05 Å", "In": "3 Mg (1 at 3.02 and 2 at 3.30 Å) and 6 Sn (4 at 3.24 and 2 at 3.63 Å)", "Sn": "3 Mg at 3.05 Å, 3 Sn (1 at 3.16 and 2 at 3.20 Å) and 3 In (2 at 3.24 and 1 at 3.63 Å)"}, "lowest_mixture_of_other_formulas": [{"formula": "Mg2Sn", "space_group": "Fm-3m", "share_of_atoms": 0.375, "formation_energy_eV_per_atom": -0.26, "structure_is_from": "the Materials Project"}, {"formula": "Sn", "share_of_atoms": 0.375}, {"formula": "In", "share_of_atoms": 0.25}], "energy_above_that_mixture_meV_per_atom": 140}, "structure": {"cell": {"a": 4.291, "b": 11.049, "c": 8.97}, "sites": [["Mg", "4c", 0, 0.1824, 0.25], ["In", "4c", 0, 0.909, 0.25], ["Sn", "8f", 0, 0.3572, 0.5131]], "relaxed_in": "r²SCAN", "before_relaxation": {"source": "a calculated one from the Alexandria database", "space_group": "Cmcm", "cell": {"a": 4.156, "b": 11.227, "c": 9.11}, "sites": [["Mg", "4c", 0, 0.2203, 0.25], ["In", "4c", 0, 0.943, 0.25], ["Sn", "8f", 0, 0.3644, 0.5292]]}}, "notes_on_the_results": {"notes": ["DFT reaches this structure both by itself and after a learned potential has taken the relaxation's first steps. No distortion of lower symmetry was looked for, except any that an order of spins or orbitals brings, so the crystal may be unstable against one.", "The crystal's relaxation moved far from the starting structure.", "Another structure of this formula, one from Alexandria in space group Cmmm, lies 23 meV per atom below the crystal. That structure has a formation energy of 0.020 eV per atom and 25.2 Å³ per atom, and is listed with 4 atoms in its primitive cell. On its own mesh of k-points, that structure's gap is zero in r²SCAN.", "No moments survive from a start with parallel spins."]}, "run_times": {"relaxation_and_ground_state": ["The learned potential PET-MAD, first guess at the structure, which DFT may not use (8 atoms): 12 s on 4 vCPUs (Intel Xeon).", "r²SCAN single point, 5 runs (8 atoms): from 11 s (48 k-points, spin-polarised) to 27 s (432 k-points) on 4 vCPUs (Intel Xeon), summing to 80 s.", "r²SCAN relaxation, 3 runs (8 atoms): from 11 s (240 k-points, 5 steps) to 17 s (432 k-points, 6 steps) on 16 vCPUs (Intel Xeon), summing to 40 s.", "r²SCAN relaxation (8 atoms, 80 k-points, 6 steps): 23 s on 4 vCPUs (Intel Xeon).", "r²SCAN single point with band energies (8 atoms, 240 k-points, bands at 193 k-points): 9 s on 16 vCPUs (Intel Xeon).", "r²SCAN single point with density of states (8 atoms, 96 k-points, 768-point k-mesh for the density of states): 22 s on 4 vCPUs (Intel Xeon).", "r²SCAN+SOC single point with density of states (8 atoms, 96 k-points, 768-point k-mesh for the density of states): 26 s on 16 vCPUs (Intel Xeon).", "Together these used 29 vCPU-minutes."]}}